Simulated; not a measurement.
{"formula": "BP", "space_group": "F-43m", "property": "the band gap in LAK, TASK, mTASK or HLE17, semilocal stand-ins for a hybrid", "method": {"name": "a meta-GGA made for gaps, starting from the crystal as relaxed in r²SCAN", "program": "VASP 6.6.1", "settings": {"functional": "LAK"}, "run_in": "LAK", "in_general": "Each meta-GGA is self-consistent on the ground state's structure and magnetic order, without spin–orbit coupling. In our tests against measured gaps, mean errors for s–p semiconductors and wide-gap insulators were: TASK +0.1 and −0.5 eV, mTASK +0.4 and +0.5, LAK −0.2 and −2.4, HLE17 −0.3 and −1.7, and r²SCAN −0.6 and −2.5. All were low for oxides with empty d shells, and TASK averaged −0.7 in oxides and fluorides. VASP gives the levels, and our own scripts find the band edges. Any check in GPAW calls Libxc through a wrapper of our own for LAK and HLE17, and makes some of its PAW files afresh."}, "values": {"band_gap_in_LAK_in_eV": 1.77, "excess_of_the_least_direct_gap_over_the_band_gap_in_LAK_in_eV": 2.0}, "structure": {"cell": {"a": 4.537}, "sites": [["B", "4a", 0, 0, 0], ["P", "4c", 0.25, 0.25, 0.25]], "relaxed_in": "r²SCAN", "starting_structure": "a measured one from the Crystallography Open Database"}, "notes_on_the_results": {"notes": ["Band gap in LAK, by VASP, on the structure that r²SCAN gave: 1.77 eV, indirect, from Γ to a point near k = (0.82, 0, 0). The least direct gap is 3.77 eV, at Γ. Here k is in the reciprocal axes of the conventional cell.", "Band gap in r²SCAN itself, by our DFT code in the ground state: 1.41 eV, indirect, from Γ to a point near k = (0.83, 0, 0)."]}, "run_times": {"this_calculation": ["VASP, LAK ground state and band-edge search (2 atoms, 7×7×7 k-mesh): 19 s on 16 vCPUs (AMD EPYC)."]}}